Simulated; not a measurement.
{"formula": "LaZnBi2", "space_group": "P4/nmm", "property": "relaxed structure and formation energy", "method": {"name": "r²SCAN+rVV10", "program": "dft"}, "notes": ["A learned potential took the relaxation's first steps, and DFT finished it. No distortion of lower symmetry was looked for, except any that an order of spins or orbitals brings, so the crystal may be unstable against one.", "The values with spin–orbit coupling rest on a further run, with no atom moved. All the others leave it out. In our tests on four compounds of Pb, formation energies lay 0.12 eV per atom below measured enthalpies on average without the coupling, and 0.03 below with it.", "The hull is built from a list of measured and predicted phases of these elements, in the same method. Most of those were relaxed by a learned potential and then loosely by DFT, which in a few left the potential's cell as it was.", "Without spin–orbit coupling, which lowers free atoms of Tl, Pb, Bi and Po, the cohesive energy is too high.", "The states at the Fermi level are averaged over about 0.1 eV.", "A label such as Bi1 counts that element's sites, in the structure's order.", "The formation energy is relative to double hcp La, hcp Zn and rhombohedral Bi.", "Our list of phases has no other structure of this formula, so none was compared."], "structure": {"origin_choice": 2, "cell": {"a": 4.72, "c": 9.947}, "sites": [["La", "2c", 0.25, 0.25, 0.2491], ["Zn", "2a", 0.75, 0.25, 0], ["Bi", "2b", 0.75, 0.25, 0.5], ["Bi", "2c", 0.25, 0.25, 0.8357]], "relaxed_in": "r²SCAN+rVV10", "before_relaxation": {"source": "a calculated one from the Alexandria database", "space_group": "P4/nmm", "origin_choice": 2, "cell": {"a": 4.799, "c": 9.83}, "sites": [["La", "2c", 0.25, 0.25, 0.2431], ["Zn", "2a", 0.75, 0.25, 0], ["Bi", "2b", 0.75, 0.25, 0.5], ["Bi", "2c", 0.25, 0.25, 0.8231]]}}, "values": {"formation_energy_eV_per_atom": -0.607, "energy_above_hull_meV_per_atom": 80, "cohesive_energy_eV_per_atom": 3.36, "band_gap_eV": 0.0, "states_at_fermi_level_per_eV_per_atom": 0.38, "unenhanced_sommerfeld_coefficient_mJ_per_K2_per_mol_of_atoms": 0.9, "density_g_per_cm3": 9.33, "volume_Å3_per_atom": 27.7, "magnetic_order": "none", "formation_energy_with_spin_orbit_eV_per_atom": -0.586, "band_gap_with_spin_orbit_eV": 0.0, "states_at_fermi_level_with_spin_orbit_per_eV_per_atom": 0.39, "dimensions_of_bonding": 3, "is_polar": false, "nearest_neighbours_Å": {"Zn–Bi": 2.87, "Bi–Bi": 3.34, "La–Zn": 3.42}, "neighbours": {"La": "4 Zn at 3.42 Å and 8 Bi (4 at 3.43 and 4 at 3.44 Å) [distorted cuboctahedron; 1 more Bi at 4.11 Å]", "Zn": "4 Bi at 2.87 Å, 4 Zn at 3.34 Å and 4 La at 3.42 Å", "Bi1": "4 Bi at 3.34 Å and 4 La at 3.43 Å", "Bi2": "4 Zn at 2.87 Å and 4 La at 3.44 Å [1 more La at 4.11 Å]"}, "lowest_mixture_of_other_formulas": [{"formula": "La2ZnBi4", "space_group": "P-4m2", "share_of_atoms": 0.84, "formation_energy_eV_per_atom": -0.777, "structure_is_from": "the Materials Project"}, {"formula": "LaZn13", "space_group": "Fm-3c", "share_of_atoms": 0.14, "formation_energy_eV_per_atom": -0.25, "structure_is_from": "the Materials Project"}, {"formula": "Bi", "share_of_atoms": 0.02}], "energy_above_that_mixture_meV_per_atom": 80}, "notes_on_the_results": {"notes": ["No lower state came from starting with parallel spins."], "on_the_method": {"known_error": "On compounds with a large volume per atom in our tests, it missed measured formation enthalpies by 0.06 eV per atom and volumes by 1.7% on average. Its competing phases and elements may have used any of our builds. Put on one zero, their energies agreed within 0.13 meV per atom in nine of ten, but about one magnetic run in fifty ended in another state."}}, "run_times": {"relaxation_and_ground_state": ["The learned potential PET-MAD, first guess at the structure, which DFT may not use (8 atoms): 14 s on 4 vCPUs (Intel Xeon).", "r²SCAN+rVV10 single point, 5 runs (8 atoms): from 12 s (144 k-points, light settings) to 30 s (384 k-points) on 4 vCPUs (Intel Xeon), summing to 95 s.", "r²SCAN+rVV10 relaxation (8 atoms, 192 k-points, 5 steps): 11 s on 16 vCPUs (Intel Xeon).", "r²SCAN+rVV10 single point with band energies (8 atoms, 196 k-points, bands at 121 k-points): 7 s on 16 vCPUs (AMD EPYC).", "r²SCAN+rVV10 single point with density of states (8 atoms, 72 k-points, 576-point k-mesh for the density of states): 17 s on 4 vCPUs (Intel Xeon).", "r²SCAN+rVV10+SOC single point with density of states (8 atoms, 72 k-points, 576-point k-mesh for the density of states): 18 s on 16 vCPUs (Intel Xeon).", "Together these used 18 vCPU-minutes."]}}